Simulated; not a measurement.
{"formula": "KNaSiF6", "space_group": "Pnma", "property": "band gap", "method": {"name": "HSE06, without phonons or spin–orbit coupling, but for the values that name the coupling", "program": "dft"}, "structure": {"cell": {"a": 9.34, "b": 5.397, "c": 9.606}, "sites": [["K", "4c", 0.0216, 0.25, 0.1744], ["Na", "4c", 0.3754, 0.25, 0.9486], ["Si", "4c", 0.2298, 0.25, 0.5781], ["F", "4c", 0.1096, 0.25, 0.4424], ["F", "4c", 0.3479, 0.25, 0.7112], ["F", "8d", 0.1307, 0.0269, 0.654], ["F", "8d", 0.1754, 0.5273, -0.0056]], "relaxed_in": "r²SCAN", "starting_structure": "a measured one from the Crystallography Open Database"}, "values": {"band_gap_eV": 9.63, "gap_type": "direct", "valence_top_at": "Γ", "conduction_bottom_at": "Γ", "least_direct_gap_eV": 9.63, "band_gap_with_spin_orbit_eV": 9.62}, "ground_state": {"method": "r²SCAN", "program": "dft", "energy_above_hull_meV_per_atom": 6, "band_gap_eV": 8.25, "magnetic_order": "none"}, "notes_on_the_results": {"notes": ["The gap with spin–orbit coupling is HSE06's, less the 0.01 eV that the coupling takes from the gap in r²SCAN on this structure."], "on_the_method": {"known_error": "In our tests on 19 halides to which it gave over 6 eV, HSE06 was 2 eV narrower than the measured gap on average."}}, "run_times": {"this_property": ["HSE06 single point with band energies (36 atoms, 12 k-points, bands at 5 k-points): 53 s on 16 vCPUs (AMD EPYC).", "r²SCAN+SOC single point with band energies (36 atoms, 24 k-points, with a search for the band edges over many further k-points): 38 s on 16 vCPUs (AMD EPYC).", "Together these used 24 vCPU-minutes.", "Of these, the runs added for a study of the band edges with spin–orbit coupling (methods run: r²SCAN+SOC) used 10 vCPU-minutes.", "A calculation may also rest on runs that weren't added for it."]}}